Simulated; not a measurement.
{"formula": "ZnSiAsP", "space_group": "Cc", "property": "point defect", "of": {"defect": "Si on Zn's site"}, "method": {"name": "HSE06 supercell at one k-point, with the atoms held where r²SCAN left them after a search in PBEsol, and corrected for its size", "program": "VASP 6.6.1, with our DFT code for the band gap and the permittivities, and pydefect 0.10.1 for the correction"}, "notes": ["Charges from +2 to −2 were calculated, in a supercell of 48 atoms whose images lie 10.2 Å apart. There, at one mean-value k-point, away from Γ, VASP relaxed 19 defect structures with PBEsol, and then, with r²SCAN, the best at each charge that the defect held. A relaxation stops, often at its first step in the second functional, once it is predicted to gain under 4 meV more in the first or 8 meV in the second, and that gain is counted. One that runs out of steps may have up to 50 meV left. The size correction (after Kumagai and Oba) uses a static permittivity of 11.8 to 12.0 by axis.", "Only the nearest neighbours are listed, so longer bonds may be left out.", "The remaining notes are on the crystal's structure and ground state.", "The gap in r²SCAN is typically 20 to 30% too narrow, by our tests."], "structure": {"cell": {"a": 7.771, "b": 7.766, "c": 6.576, "beta": 125.75}, "sites": [["Zn", "4a", 0, 0.1338, 0], ["Si", "4a", 0.0137, 0.3803, 0.4998], ["As", "4a", 0.1403, 0.1307, 0.7499], ["P", "4a", 0.1256, 0.3842, 0.2502]], "relaxed_in": "r²SCAN", "starting_structure": "a calculated one from the Open Quantum Materials Database"}, "values": {"host_band_gap_eV": 1.81, "stable_charges": [2, 1, 0], "transition_levels": [{"charges": "+2/+1", "above_valence_band_eV": 1.3, "below_conduction_band_eV": 0.51}, {"charges": "+1/0", "above_valence_band_eV": 1.55, "below_conduction_band_eV": 0.25}]}, "ground_state": {"method": "r²SCAN", "program": "our DFT code", "energy_above_hull_meV_per_atom": 4, "magnetic_order": "none"}, "notes_on_the_results": {"notes": ["VASP then ran HSE06 on five of the defect's structures and on the perfect cell, with the atoms held. Those are the states that were stable in r²SCAN or might become so, and the hybrid hasn't tested any other charge. The valence-band top is the perfect cell's highest level, moved by r²SCAN's step from its k-point to the true top, and the gap of 1.8 eV is HSE06's by our DFT code.", "As the Fermi level rises through the gap, the defect's charge goes from +2 to +1, then 0. (+2/+1) lies 1.30 eV above the valence-band top and 0.51 eV below the conduction-band bottom. (+1/0) lies 1.55 eV above the valence-band top and 0.25 eV below the conduction-band bottom. No negative state was found to be stable in the gap (though the crossing (0/−1) lies only 0.25 eV inside the conduction band).", "Counting from the valence-band top, the study from r²SCAN's energies, in the same gap, has (+2/+1) at 1.23 eV; (+1/0) at 1.58 eV.", "At a charge of +2, it has 2 P at 2.32 Å and 2 As at 2.40 Å, where Zn had 2 P at 2.36 Å and 2 As at 2.45 Å. At a charge of +1, with one unpaired electron and 54% of the atoms' spin on one Si, one As and one P, it has 2 P at 2.33 Å and 2 As at 2.42 Å, where Zn had 2 P at 2.36 Å and 2 As at 2.45 Å. At a charge of 0, it has 2 P at 2.29 to 2.34 Å, 1 As at 2.42 Å and 1 Si at 2.71 Å, where Zn had 2 P at 2.36 Å and 2 As at 2.45 Å (of which 1 As is now 3.52 Å away), and lies 1.2 Å off the site."], "on_the_method": {"known_error": "This sort of defect wasn't checked systematically, but donors' levels deeper than 0.1 eV were 0.3 eV from measured ones on average, and anion vacancies' 0.5 eV."}}, "run_times": {"this_property": ["Our DFT code, r²SCAN single point (8 atoms, 60 k-points): 10 s on 4 vCPUs (AMD EPYC).", "Our DFT code, HSE06 single point with band energies (8 atoms, 100 k-points, bands at 3 k-points): 83 s on 16 vCPUs (AMD EPYC).", "Our DFT code, r²SCAN single point with band energies (8 atoms, 128 k-points, bands at 4 k-points): 17 s on 4 vCPUs (AMD EPYC).", "Our DFT code, r²SCAN DFPT Γ-point phonons, permittivity and Born charges with their ground state (8 atoms, 128 k-points, 432-point k-mesh for the density and further k-points of its own for the field's response): 75 s on 16 vCPUs (AMD EPYC).", "pydefect, finite-size charge corrections, 22 runs: 2 to 3 s each on 4 vCPUs (AMD EPYC), summing to 45 s.", "Its runs, timed or not, include those on the perfect crystal, and the semilocal search for the defect's structures."]}}